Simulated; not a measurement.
{"formula": "Dy2ZnS4", "space_group": "Pnma", "property": "point defect", "of": {"defect": "interstitial Dy"}, "method": {"name": "r²SCAN supercell at one k-point, searched from several starting structures in PBEsol, corrected for its size, and set against HSE06's band edges, with the 4f electrons of Dy held in the core, as many as Dy³⁺ has", "program": "VASP 6.6.1, with our DFT code for the band edges and the permittivity, and pydefect 0.10.1 for the correction", "known_error": "This sort of defect wasn't checked systematically, but donors' levels deeper than 0.1 eV were 0.4 eV from measured ones on average, and anion vacancies' 0.6 eV; any level at which the 4f shell of Dy gains or loses an electron is missing, and so is any charge that needs one; formation energies were 0.5 eV off for Schottky and Frenkel pairs, nearly all in halides, and a like calculation of neutral oxygen vacancies was 0.8 eV off."}, "notes": ["Charges from +3 to −1 were calculated, in a supercell of 56 atoms whose images lie 10.1 Å apart. There, at one mean-value k-point, away from Γ, VASP relaxed twelve defect structures with PBEsol, and then, with r²SCAN, the best at each charge that the defect held. A relaxation stops, often at its first step in the second functional, once it is predicted to gain under 4 meV more in the first or 8 meV in the second, and that gain is counted. One that runs out of steps may have up to 50 meV left. The size correction (after Kumagai and Oba) uses a static permittivity of 12.2 to 14.8 by axis.", "Aligned by the mean electrostatic potential, HSE06's valence-band top lies 0.38 eV below r²SCAN's, and its conduction-band bottom 0.19 eV above r²SCAN's, whose gap is 2.75 eV with the supercell's settings. The 4f electrons of Dy are held in the core, so any band edge, level or trapping that they would bring is left out. Unless it is said below, a deep level stays put while those edges move, so its depth changes by that edge's shift.", "The remaining notes are on the crystal's structure and ground state.", "Dy is calculated as trivalent, with its 4f electrons held in the core, so their moment and levels are left out. Its PAW file is pslibrary's, regenerated with an added f projector that was set by agreement with VASP.", "The gap in r²SCAN is usually too narrow, but the 4f levels that are left out, above all Pr's and Tb's, can really lie inside a wide gap, and make the real one narrower still."], "caution": "Some of these results are doubtful; see the notes after them.", "values": {"host_band_gap_eV": 3.32, "stable_charges": [3, 2, 1, 0], "further_charges_may_be_stable": true, "transition_levels": [{"charges": "+3/+2", "above_valence_band_eV": 2.12, "below_conduction_band_eV": 1.21}, {"charges": "+2/+1", "above_valence_band_eV": 2.56, "below_conduction_band_eV": 0.76}, {"charges": "+1/0", "above_valence_band_eV": null, "below_conduction_band_eV": null}], "formation_energy_with_fermi_level_at_valence_band_top_eV": {"+3": -4.45, "+2": -2.33, "+1": 0.23, "0": null}, "formation_energy_with_fermi_level_in_mid_gap_eV": 0.53, "growth_for_these_energies": {"favours_the_defect": "most", "chemical_potentials_from_elements_at_0_K_eV": {"Dy": -3.08}, "in_equilibrium_with": ["the phases into which the crystal would decompose, in its place", "elemental Zn", "solid ZnS from the Materials Project", "solid Dy₂S₃ (structure by analogy)"]}, "opposite_growth": {"chemical_potentials_from_elements_at_0_K_eV": {"Dy": -5.96}, "in_equilibrium_with": ["the phases into which the crystal would decompose, in its place", "solid Dy₂S₃ (structure by analogy)", "solid Dy₆S₁₁ (structure by analogy)"], "adds_to_formation_energy_eV": 2.88}, "unpaired_electrons_outside_4f_shells": {"+3": 0, "+2": 1, "+1": 0}, "capture_of_a_carrier": {"charge_before": 2, "captures": "hole", "zero_phonon_line_eV": 2.12, "relaxation_energy_eV": 0.4, "mean_phonon_energy_meV": 28, "huang_rhys_factor": 14.1, "classical_barrier_to_nonradiative_capture_eV": 1.84, "emission_peak_if_radiative_eV": 1.72, "emission_width_at_300_K_eV": 0.35}}, "structure": {"cell": {"a": 13.49, "b": 7.879, "c": 6.301}, "sites": [["Dy", "4a", 0, 0, 0], ["Dy", "4c", 0.2336, 0.25, 0.4939], ["Zn", "4c", 0.4081, 0.25, 0.911], ["S", "4c", 0.069, 0.25, 0.7419], ["S", "4c", 0.4098, 0.25, 0.2731], ["S", "8d", 0.1681, 0.5154, 0.2454]], "relaxed_in": "r²SCAN", "starting_structure": "a calculated one from the Materials Project"}, "ground_state": {"method": "r²SCAN", "program": "our DFT code", "energy_above_hull_meV_per_atom": 19, "magnetic_order_without_4f_moments": "none"}, "notes_on_the_results": {"notes": ["The level (+1/0) isn't settled: at a charge of 0, its electron might trap itself in so polar a crystal, and no distortion that would trap it was calculated. It isn't known whether the defect can turn negative.", "At a charge of +3, it has 6 S at 2.65 to 2.84 Å and 1 Zn at 2.93 Å. At a charge of +2, with one unpaired electron and 76% of the atoms' spin on three Dy, it has 6 S at 2.69 to 2.87 Å and 1 Zn at 2.92 Å. At a charge of +1, it has 6 S at 2.70 to 2.88 Å and 1 Zn at 2.90 Å.", "These energies put the crystal 19 meV per atom above its competing phases of other formulas, which is within the functional's error, so it is taken as level with them, which narrows the chemical potentials' range or fixes them. From its element at 0 K, whatever else that would form, it costs 3.08 eV less.", "At a charge of +2 the defect can capture a hole from the valence-band top, which frees 2.12 eV. The atoms then move, by 2.6 amu^½ Å in mass-weighted distance, and give 0.40 eV to phonons, so the emission peaks at 1.72 eV. Of that relaxation, 0.19 eV is the correction for the cell's size, mostly for the ions' polarisation beyond it. The motion and its forces are only those within the cell. By the forces that set off that motion, the phonons' mean energy is 28 meV, and so the Huang–Rhys factor is 14. That makes the band 0.25 eV wide at half its height in the cold, and 0.35 eV at 300 K. The two states' parabolas cross 1.8 eV up, which is the classical barrier to capture without light. Any error in HSE06's gap passes into these energies. Stiff modes rule the phonons' mean energy, so the Huang–Rhys factor is a lower bound. This isn't the light of a transition within Dy's own d or f shells, which wasn't calculated. In our tests in GaN, this method's emission peaks were 0.15 to 0.9 eV too low.", "These further numbers aren't settled. By r²SCAN's own states, at +3, +2, +1, 0 and −1, (+1/0) lies 0.01 eV inside the conduction band. A carrier in a wide orbital is counted from its band edge there, and moves with it from r²SCAN to HSE06. The energy of so spread an electron depends on the cell. At its one k-point, the perfect crystal's lowest empty level lies 0.30 eV above the conduction-band bottom.", "These numbers aren't settled, and are only for information. With the Fermi level at the valence-band top, the formation energy came out at 3.50 eV or less at a charge of 0. A bound isn't a run's energy, but that of the next charge with a weakly bound carrier added.", "With the Fermi level at the valence-band top, the formation energy is 7.08 eV at a charge of −1. By these runs that charge is never stable, and in a larger cell the defect may not keep it.", "With the Fermi level less than 1.48 eV above the valence-band top its energy is below zero, so it would form until it had pushed the Fermi level back.", "Each charge's spin was chosen at a k-point that splits degenerate levels, and in PBEsol unless another came close there, so a higher one may be the true one. Only its likeliest places were calculated, so a lower one may have been missed. Only the nearest neighbours are listed, so longer bonds may be left out. HSE06 often makes so wide a gap too narrow, by a few tenths of an eV or, in the widest, by over 2 eV, so levels may lie further from one edge or both than is given, and one just inside the true gap may be missed. The edges' error also passes into the formation energies of charged states, and of those with a shallow or localised carrier.", "The remaining notes are on the crystal's structure and ground state.", "Learned potentials relaxed some other structures of this formula and put them higher, and DFT didn't calculate them, so one may still be lower."]}, "run_times": {"this_property": ["Our DFT code, r²SCAN single point (28 atoms, 18 k-points): 33 s on 4 vCPUs (Intel Xeon).", "Our DFT code, HSE06 single point (28 atoms, 18 k-points): 2.7 min on 32 vCPUs (Intel Xeon).", "Our DFT code, r²SCAN single point with band energies (28 atoms, 32 k-points, bands at 4 k-points): 10 s on 16 vCPUs (AMD EPYC).", "Our DFT code, r²SCAN DFPT Γ-point phonons, permittivity and Born charges with their ground state (28 atoms, 24 k-points, 192-point k-mesh for the field's response in a reduced basis): 13 min on 16 vCPUs (AMD EPYC).", "pydefect, finite-size charge corrections, 17 runs: 2 to 4 s each on 4 vCPUs (AMD EPYC), summing to 52 s.", "Its runs, timed or not, include those on the perfect crystal, and any on an element, but not those behind its hull of competing phases."]}}